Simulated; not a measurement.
{"formula": "Ba2AuIn4Ge3", "space_group": "P-4m2", "property": "plasma frequency and Fermi velocity", "method": {"name": "r²SCAN", "program": "The DFT code and BoltzTraP2 26.3.1", "known_error": "In our tests on 28 metals, its plasma frequencies missed the measured ones by 13% in the median and were mostly too high, most of all in the magnets Fe and FeSn, at 1.7 and 2.6 times the measured."}, "notes": ["BoltzTraP2 interpolated the bands from 196 irreducible k-points. The sums over the Fermi surface are at 300 K, without spin–orbit coupling. The plasma frequency is Drude's, unscreened. All electrons are taken to have one mean free path λ, which isn't calculated. Correlations that make electrons heavier are left out."], "structure": {"cell": {"a": 4.971, "c": 10.908}, "sites": [["Ba", "2g", 0, 0.5, 0.2375], ["Au", "1a", 0, 0, 0], ["In", "1c", 0.5, 0.5, 0.5], ["In", "1d", 0, 0, 0.5], ["In", "2g", 0, 0.5, 0.881], ["Ge", "1b", 0.5, 0.5, 0], ["Ge", "2g", 0, 0.5, 0.629]], "relaxed_in": "r²SCAN", "starting_structure": "a calculated one from the Alexandria database"}, "values": {"plasma_frequency_eV": 2.75, "rms_fermi_velocity_1e5_m_per_s": 4.84, "resistivity_times_mean_free_path_1e-16_ohm_m2": 35.8, "lowest_plasma_frequency_eV": 1.11, "highest_plasma_frequency_eV": 3.28, "resistivity_times_mean_free_path_along_best_axis_1e-16_ohm_m2": 26.0, "resistivity_times_mean_free_path_along_worst_axis_1e-16_ohm_m2": 148}, "ground_state": {"method": "r²SCAN", "program": "dft", "energy_above_hull_meV_per_atom": 73, "magnetic_order": "none"}, "notes_on_the_results": {"notes": ["The plasma frequency is 3.28 eV in the ab plane and 1.11 along c, with a root mean square of 2.75. On their own k-mesh, these sums have 0.33 states per eV and atom at the Fermi level.", "The resistivity times λ is 26.0 × 10⁻¹⁶ Ω m² in the ab plane and 148 along c, with a harmonic mean of 35.8."]}, "run_times": {"this_property": ["r²SCAN single point with band energies (10 atoms, 192 k-points, bands at 40 k-points): 29 s on 4 vCPUs (AMD EPYC).", "r²SCAN single point with band energies, 4 runs (10 atoms, 192 k-points): from 18 s (bands at 196 k-points) to 39 s (bands at 320 k-points) on 16 vCPUs (AMD EPYC), summing to 1.9 min.", "BoltzTraP2, band interpolation and Boltzmann transport, 3 runs (10 atoms, 5 bands): from 4 s (40 irreducible k-points) to 6 s (196 irreducible k-points) on 4 vCPUs (AMD EPYC), summing to 15 s.", "Together these used 34 vCPU-minutes."]}}